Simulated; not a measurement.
{"formula": "Li2Mg2(SO4)3", "space_group": "Pbcn", "property": "point defect", "of": {"defect": "C on O's site", "site": ["O", "8d", 0.1819, 0.1671, 0.7432]}, "method": {"name": "r²SCAN supercell at one k-point, searched from several starting structures in PBEsol, corrected for its size, and set against HSE06's band edges", "program": "VASP 6.6.1, with our DFT code for the band edges and the permittivity, and pydefect 0.10.1 for the correction", "known_error": "Twenty-four acceptors' levels were 0.26 eV from measured ones on average, and mostly too deep, and localised holes were up to 0.8 eV too deep; formation energies were 0.5 eV off for Schottky and Frenkel pairs, nearly all in halides, and a like calculation of neutral oxygen vacancies was 0.8 eV off."}, "notes": ["O₂ is taken as no richer than at 1000 K and 1 bar, and all else is at 0 K.", "The remaining notes are on the crystal's structure and ground state.", "The gap in r²SCAN is typically 20 to 30% too narrow, by our tests."], "caution": "Some of these results are doubtful; see the notes after them.", "structure": {"cell": {"a": 12.143, "b": 8.56, "c": 8.707}, "sites": [["Li", "8d", 0.1808, 0.2146, 0.2233], ["Mg", "8d", 0.1106, 0.2542, 0.5417], ["S", "4c", 0, 0.4528, 0.25], ["S", "8d", 0.1484, 0.1049, 0.8953], ["O", "8d", 0.0353, 0.1483, 0.9305], ["O", "8d", 0.0629, 0.4535, 0.6412], ["O", "8d", 0.0786, 0.3491, 0.332], ["O", "8d", 0.16, 0.0672, 0.3925], ["O", "8d", 0.1819, 0.1671, 0.7432], ["O", "8d", 0.2226, 0.1697, 0.015]], "relaxed_in": "r²SCAN", "starting_structure": "a measured one from the Crystallography Open Database"}, "values": {"host_band_gap_eV": 7.77, "stable_charges": [1, 0, -1, -2], "further_charges_may_be_stable": true, "transition_levels": [{"charges": "+1/0", "above_valence_band_eV": 3.56, "below_conduction_band_eV": 4.2}, {"charges": "0/-1", "above_valence_band_eV": null, "below_conduction_band_eV": null}, {"charges": "-1/-2", "above_valence_band_eV": 6.06, "below_conduction_band_eV": 1.71, "kind": "hole localised at the defect"}], "formation_energy_with_fermi_level_at_valence_band_top_eV": {"+1": 1.62, "0": 5.18, "-1": 9.76, "-2": 15.82}, "formation_energy_with_fermi_level_in_mid_gap_eV": 5.18, "growth_for_these_energies": {"favours_the_defect": "most", "chemical_potentials_from_elements_at_0_K_eV": {"C": -0.21, "O": -1.94}, "in_equilibrium_with": ["elemental S", "solid Li₂SO₄ from the Materials Project", "solid MgCO₃ from the Materials Project"]}, "unpaired_electrons": {"+1": 1, "0": 0, "-1": 1, "-2": 0}, "capture_of_a_carrier": {"charge_before": 1, "captures": "electron", "zero_phonon_line_eV": 4.2, "relaxation_energy_eV": 1.51, "mean_phonon_energy_meV": 85, "huang_rhys_factor": null, "classical_barrier_to_nonradiative_capture_eV": 1.19, "emission_peak_if_radiative_eV": 2.69, "emission_width_at_300_K_eV": 0.88}}, "ground_state": {"method": "r²SCAN", "program": "our DFT code", "energy_above_hull_meV_per_atom": 0, "magnetic_order": "none"}, "notes_on_the_results": {"notes": ["Charges from +2 to −2 were calculated, in a supercell of 76 atoms whose images lie 8.6 Å apart. There, at one mean-value k-point, away from Γ, VASP relaxed 21 defect structures with PBEsol, and then, with r²SCAN, the best at each charge that the defect held. A relaxation stops, often at its first step in the second functional, once it is predicted to gain under 4 meV more in the first or 8 meV in the second, and that gain is counted. One that runs out of steps may have up to 50 meV left. The size correction (after Kumagai and Oba) uses a static permittivity of 5.2 to 5.5 by axis. Of three sites it is on the one that is lowest at a charge of −2, by 0.09 and 0.28 eV in PBEsol. Its other charges were started only there, and on another site its levels may differ. Of the six sites that O has, only three were calculated.", "Aligned by the mean electrostatic potential, HSE06's valence-band top lies 0.87 eV below r²SCAN's, and its conduction-band bottom 0.40 eV above r²SCAN's, whose gap is 6.50 eV with the supercell's settings. Unless it is said below, a deep level stays put while those edges move, so its depth changes by that edge's shift.", "The level (0/−1) isn't settled, since if the localised hole comes out too deep, it comes out too near the valence band. The crossing (0/−2) doesn't depend on that, and lies 5.32 eV above the valence-band top. At the level (−1/−2) the hole is localised on a single C (one with 2 Li, 1 Mg and 1 S neighbours). Its energy is taken from the orbital that it empties, in the distorted cell with that orbital filled, since r²SCAN would spread it out, and moves with the valence-band top from r²SCAN to HSE06.", "At a charge of −2, it has 1 S at 1.53 Å, 1 Mg at 2.05 Å and 1 Li at 2.06 Å, where O had 1 S at 1.48 Å, 1 Li at 1.96 Å and 1 Mg at 2.09 Å, and lies 0.5 Å off the site, and one Li atom has moved 0.9 Å towards the defect's site. At a charge of 0, it has 1 O at 1.21 Å and 1 Mg at 2.23 Å, where O had 1 S at 1.48 Å, 1 Li at 1.96 Å and 1 Mg at 2.09 Å (of which 1 Li is now 3.15 Å away and 1 S is now 2.03 Å away), and lies 0.6 Å off the site, and one S atom has moved 1.2 Å off its site. At a charge of +1, with one unpaired electron and 83% of the atoms' spin on one S and two O, it has 1 O at 1.14 Å, where O had 1 S at 1.48 Å, 1 Li at 1.96 Å and 1 Mg at 2.09 Å (of which 1 Li is now 3.39 Å away, 1 Mg is now 2.36 Å away and 1 S is now 2.51 Å away), and lies 0.9 Å off the site, and one Li atom has moved 1.6 Å towards the defect's site. At a charge of −1 the defect has the localised hole. 60% of its orbital is on one C, with 23% in all on two O nearby. The C's bond to S, of 1.53 Å, lengthens by 0.04 Å, its bond to Mg, of 2.05 Å, lengthens by 0.03 Å, and its 2 bonds to Li, of 2.06 to 2.16 Å, lengthen by between 0.02 and 0.75 Å. The C moves 0.32 Å relative to those neighbours.", "At a charge of +1 the defect can capture an electron from the conduction-band bottom, which frees 4.20 eV. The atoms then move, by 5.8 amu^½ Å in mass-weighted distance, and give 1.51 eV to phonons, so the emission peaks at 2.69 eV. Of that relaxation, 0.46 eV is the correction for the cell's size, mostly for the ions' polarisation beyond it. The motion and its forces are only those within the cell. By the forces that set off that motion, the phonons' mean energy is 85 meV, and so the Huang–Rhys factor is 18. That makes the band 0.85 eV wide at half its height in the cold, and 0.88 eV at 300 K. The two states' parabolas cross 1.2 eV up, which is the classical barrier to capture without light. Any error in HSE06's gap passes into these energies. Stiff modes rule the phonons' mean energy, and far softer ones the atoms' motion, so that Huang–Rhys factor can't be trusted. The electron is taken from its band's edge, though by this method it first traps itself in this crystal, by 1.67 eV, which would lower the zero-phonon line by as much. In our tests in GaN, this method's emission peaks were 0.15 to 0.9 eV too low.", "These further numbers aren't settled. A state at a charge of +2 isn't counted, since this method can't put a further, loosely held hole on the same footing as the trapped first one. If it is counted, then by r²SCAN's own states, at +2, +1, 0, −1 and −2, without the trapped one, (+2/+1) lies 1.88 eV above the valence-band top.", "By this method a hole also traps itself in the perfect crystal, by 1.05 eV, so no more than the rest of its depth binds it to the defect.", "These numbers aren't settled, and are only for information. Counted from the valence-band top, the runs put the level (0/−1) at 4.58 eV.", "The charge −1 may not be stable, since its hole moves with a band edge that may lie far beyond HSE06's. By this method, the last electron at a charge of −2 is bound hardly more deeply, if at all, than one that traps itself in the perfect crystal, which gains 1.67 eV with its self-interaction avoided. So it may belong or pass to the host, and that charge may not be stable. Only the nearest neighbours are listed, so longer bonds may be left out. HSE06 often makes so wide a gap too narrow, by a few tenths of an eV or, in the widest, by over 2 eV, so levels may lie further from one edge or both than is given, and one just inside the true gap may be missed. The edges' error also passes into the formation energies of charged states, and of those with a shallow or localised carrier."]}, "run_times": {"this_property": ["Our DFT code, r²SCAN single point (76 atoms, 18 k-points): 9 s on 16 vCPUs (AMD EPYC).", "Our DFT code, HSE06 single point (76 atoms, 8 k-points): 5.8 min on 32 vCPUs (Intel Xeon).", "Our DFT code, r²SCAN single point with band energies (76 atoms, 24 k-points, bands at 4 k-points): 12 s on 16 vCPUs (AMD EPYC).", "Our DFT code, r²SCAN DFPT Γ-point phonons, permittivity and Born charges with their ground state (76 atoms, 18 k-points, further k-points of its own for the field's response): 9.7 min on 16 vCPUs (Intel Xeon).", "pydefect, finite-size charge corrections, 27 runs: 2 to 6 s each on 4 vCPUs, summing to 73 s.", "Its runs, timed or not, include those on the perfect crystal, and any on an element, but not those behind its hull of competing phases."]}}